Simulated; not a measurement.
{"formula": "Na4BaSb2", "space_group": "R-3m", "property": "spin–orbit splittings at the band edges", "method": {"name": "r²SCAN with spin–orbit coupling", "program": "dft", "known_error": "In our tests on 11 semiconductors with no atom heavier than tellurium, r²SCAN's split-off energies were typically 5% under the measured ones (in Carrier and Wei, arXiv:cond-mat/0403409), while its gaps are usually too narrow, and its spin splittings have had only one test against measurement (Sakano et al., arXiv:1205.3005)."}, "notes": ["The bands, and so the gap, were made self-consistent with spin–orbit coupling, with no atom moved.", "The crystal has an inversion, which with time reversal keeps every level twofold, so no band's spins are split.", "Coordinates of k are in the reciprocal axes of the conventional cell.", "The remaining notes are on the crystal's structure and ground state.", "The gap in r²SCAN+rVV10 is typically 20 to 30% too narrow, by our tests.", "With spin–orbit coupling a gap in r²SCAN+rVV10 is usually too narrow, so it needn't be nearer the real one than the gap without."], "values": {"r²SCAN_gap_without_the_coupling_eV": 1.41, "r²SCAN_gap_with_the_coupling_eV": 1.26, "valence_top_at": "Γ", "conduction_bottom_at": "zone-boundary point k = (0, 0.5, 1)", "valence_spin_splitting_meV": 0, "valence_spin_splitting_coefficient_α_eV_Å": 0, "conduction_spin_splitting_meV": 0, "conduction_spin_splitting_coefficient_α_eV_Å": 0}, "structure": {"cell": {"a": 5.267, "c": 27.175}, "sites": [["Na", "6c", 0, 0, 0.1376], ["Na", "6c", 0, 0, 0.418], ["Ba", "3a", 0, 0, 0], ["Sb", "6c", 0, 0, 0.2543]], "relaxed_in": "r²SCAN+rVV10", "starting_structure": "a calculated one from the Alexandria database"}, "ground_state": {"method": "r²SCAN+rVV10", "program": "dft", "energy_above_hull_meV_per_atom": 13, "magnetic_order": "none"}, "notes_on_the_results": {"notes": ["Without the coupling, neither edge is a threefold level that lies clear of the other bands, so no split-off energy is given."]}, "run_times": {"this_property": ["r²SCAN single point, 2 runs (7 atoms): 3 s (49 k-points) and 7 s (196 k-points) on 4 vCPUs.", "r²SCAN single point with band energies, 4 runs (7 atoms, 49 k-points): from 6 s (bands at 8 k-points) to 9 s (bands at 35 k-points) on 4 vCPUs (Intel Xeon), summing to 30 s.", "r²SCAN+SOC single point with band energies (7 atoms, 49 k-points, with a search for the band edges over many further k-points): 8 s on 16 vCPUs (Intel Xeon).", "Together these used 4.8 vCPU-minutes."]}}